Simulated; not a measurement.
{"formula": "Mn2Pd9Te", "space_group": "P4/mmm", "property": "magnetic moments under pressure", "method": {"name": "r²SCAN, from cells of slightly less and more volume with the shape and atoms relaxed, at 0 K", "program": "dft", "known_error": "In our tests of r²SCAN on three strongly magnetic metals, the net moment's fall with pressure was within 12% of the measured one in two of them, but three times too small in YFe₂, and in 29 crystals whose d ln m/d ln V was 1 or more, another meta-GGA found no magnetic order in half, and typically differed by a factor of two in the rest."}, "notes": ["The values leave out spin–orbit coupling.", "The remaining notes are on the crystal's structure and ground state.", "r²SCAN can give a metal moments that are too large, or that the real one lacks, and can choose the wrong order."], "caution": "The crystal's structure or ground state is in some doubt; see the notes after the results.", "values": {"log_moment_slope_with_log_volume": 0.24, "hydrostatic_bulk_modulus_GPa": 156}, "structure": {"cell": {"a": 3.947, "c": 11.911}, "sites": [["Mn", "2g", 0, 0, 0.3405], ["Pd", "1c", 0.5, 0.5, 0], ["Pd", "2e", 0, 0.5, 0.5], ["Pd", "2h", 0.5, 0.5, 0.3377], ["Pd", "4i", 0, 0.5, 0.1757], ["Te", "1a", 0, 0, 0]], "relaxed_in": "r²SCAN", "starting_structure": "a calculated one from the Alexandria database"}, "ground_state": {"method": "r²SCAN", "program": "dft", "energy_above_hull_meV_per_atom": 41, "magnetic_order": "ferromagnetic", "kind_of_order_is_decided_in_this_method": false}, "notes_on_the_results": {"notes": ["With 2% less and more volume (steps of 0.02 in ln V), and the shape and atoms relaxed, in the same magnetic order, the pressure changes by +3.29 and −2.95 GPa, which is a bulk modulus of 156 GPa. Each 1% of volume changes a by 0.31% and c by 0.39%.", "The integral of the spin density's size, which is 0.92 μB per atom, changes by −0.48% when squeezed and by +0.49% when stretched, so d ln m/d ln V is 0.24. The net moment changes by −0.060 and +0.061 μB per formula unit.", "The remaining notes are on the crystal's structure and ground state.", "The magnetic order is undecided, since the lowest states are too close to rank with confidence."]}, "run_times": {"this_property": ["r²SCAN relaxation in a fixed cell, 7 runs (12 atoms, 486 k-points, spin-polarised): from 17 s to 57 s (both of those: 1 step) on 16 vCPUs (Intel Xeon), summing to 4.5 min."]}}